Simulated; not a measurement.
{"formula": "SrIrIn3", "space_group": "Imma", "property": "relaxed structure and formation energy", "method": {"name": "r²SCAN", "program": "dft", "known_error": "On alloys and other crystals with few anions or none in our tests, it missed measured formation enthalpies by 0.05 eV per atom and volumes by 1.5% on average. Its competing phases and elements may have used any of our builds. Put on one zero, their energies agreed within 0.13 meV per atom in nine of ten, but about one magnetic run in fifty ended in another state."}, "notes": ["A learned potential took the relaxation's first steps, and DFT finished it. No distortion of lower symmetry was looked for, except any that an order of spins or orbitals brings, so the crystal may be unstable against one.", "The values with spin–orbit coupling rest on a further run, with no atom moved. All the others leave it out.", "The hull is built from a list of measured and predicted phases of these elements, in the same method. Most of those were relaxed by a learned potential and then loosely by DFT, which in a few left the potential's cell as it was.", "In our tests the cohesive energies of 22 transition metals missed by 0.4 eV per atom on average, and a compound carries its elements' errors in proportion.", "The states at the Fermi level are averaged over about 0.1 eV.", "A label such as In1 counts that element's sites, in the structure's order.", "The formation energy is relative to fcc Sr (ferromagnetic in r²SCAN, unlike the real metal; the moments lower that metal by about 8 meV per Sr atom), fcc Ir and tetragonal In."], "structure": {"cell": {"a": 7.189, "b": 10.349, "c": 7.35}, "sites": [["Sr", "4e", 0, 0.25, 0.4222], ["Ir", "4a", 0, 0, 0], ["In", "4e", 0, 0.25, 0.9387], ["In", "8g", 0.25, 0.5317, 0.25]], "relaxed_in": "r²SCAN", "before_relaxation": {"source": "a guess, made by putting other elements into a known structure and scaling its cell", "space_group": "Imma", "cell": {"a": 6.771, "b": 10.383, "c": 7.778}, "sites": [["Sr", "4e", 0, 0.25, 0.4104], ["Ir", "4a", 0, 0, 0], ["In", "4e", 0, 0.25, 0.922], ["In", "8g", 0.25, 0.5491, 0.25]]}}, "values": {"formation_energy_eV_per_atom": -0.359, "energy_above_hull_meV_per_atom": 139, "cohesive_energy_eV_per_atom": 3.58, "band_gap_eV": 0.0, "states_at_fermi_level_per_eV_per_atom": 0.31, "unenhanced_sommerfeld_coefficient_mJ_per_K2_per_mol_of_atoms": 0.74, "density_g_per_cm3": 7.58, "volume_Å3_per_atom": 27.34, "magnetic_order": "none", "formation_energy_with_spin_orbit_eV_per_atom": -0.357, "band_gap_with_spin_orbit_eV": 0.0, "states_at_fermi_level_with_spin_orbit_per_eV_per_atom": 0.25, "dimensions_of_bonding": 3, "is_polar": false, "nearest_neighbours_Å": {"Ir–In": 2.59, "Sr–In": 3.55}, "neighbours": {"Sr": "12 In at 3.55 to 3.80 Å", "Ir": "6 In (4 at 2.59 and 2 at 2.63 Å) [octahedron, angles 76 to 104°]", "In1": "2 Ir at 2.63 Å (160° apart), 4 In at 3.20 Å and 4 Sr (1 at 3.55, 2 at 3.74 and 1 at 3.80 Å)", "In2": "2 Ir at 2.59 Å (165° apart), 2 In at 3.20 Å and 4 Sr (2 at 3.65 and 2 at 3.76 Å) [4 more In at 3.59 to 3.73 Å]"}, "lowest_mixture_of_other_formulas": [{"formula": "SrIrIn4", "space_group": "Pmma", "share_of_atoms": 0.6, "formation_energy_eV_per_atom": -0.48, "structure_is_from": "the Materials Project"}, {"formula": "SrIrIn2", "space_group": "Cmcm", "share_of_atoms": 0.4, "formation_energy_eV_per_atom": -0.525, "structure_is_from": "the Materials Project"}], "energy_above_that_mixture_meV_per_atom": 139}, "notes_on_the_results": {"notes": ["Another structure of this formula, one from Alexandria in space group Pnma, lies 120 meV per atom below the crystal. That structure has a formation energy of −0.479 eV per atom and 24.7 Å³ per atom, and is listed with 20 atoms in its primitive cell. On its own mesh of k-points, that structure's gap is zero in r²SCAN.", "No lower state came from starting with parallel or opposed spins."]}, "run_times": {"relaxation_and_ground_state": ["The learned potential PET-MAD, first guess at the structure, which DFT may not use (10 atoms): 12 s on 4 vCPUs (Intel Xeon).", "r²SCAN single point, 6 runs (10 atoms): from 14 s (5×5×5 k-mesh, light settings) to 28 s (5×5×5 k-mesh, spin-polarised, light settings) on 4 vCPUs (Intel Xeon), summing to 2.1 min.", "r²SCAN single point, 5 runs (spin-polarised, light settings): from 10 s to 19 s (both of those: 20 atoms, 64 k-points) on 16 vCPUs, summing to 77 s.", "r²SCAN relaxation (10 atoms, 144 k-points, 6 steps): 7 s on 16 vCPUs (AMD EPYC).", "r²SCAN single point with band energies (10 atoms, 192 k-points, bands at 153 k-points): 31 s on 16 vCPUs (Intel Xeon).", "r²SCAN single point with density of states (10 atoms, 4×4×4 k-mesh, 8×8×8 k-mesh for the density of states): 15 s on 16 vCPUs (Intel Xeon).", "r²SCAN+SOC single point with density of states (10 atoms, 4×4×4 k-mesh, 8×8×8 k-mesh for the density of states): 16 s on 16 vCPUs (AMD EPYC).", "Together these used 48 vCPU-minutes."]}}